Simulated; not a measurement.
{"formula": "Cu3Fe(PO4)4", "space_group": "Pm", "property": "electronic permittivity and Born charges", "method": {"name": "HSE06 perturbation theory, with the ions held, on the structure from r²SCAN+U (U = 2.5 eV on Fe), in its magnetic order", "program": "dft", "known_error": "In our tests of HSE06 on 15 magnetic insulators, beside four in which it gave no value or didn't finish, the electronic permittivity was typically 6% from the measured one, and no crystal's mean error was much over 10%, except in two compounds of Eu, whose values were 20 and 51% too high."}, "notes": ["The indices and the reflectance, at normal incidence, hold well below the gap and above the vibrations, and the polarisability is by Clausius and Mossotti's relation. A single permittivity is a mean over directions, and the single index and the reflectance follow from the mean electronic permittivity. The principal indices are listed lowest first, and the birefringence is their spread.", "Tensors have x along a and y in the plane of a and b, and a Born tensor is that of the atom at its site's listed position, with a row for each direction of the field. An element's sites are numbered in the structure's order.", "The structure's stability wasn't tested in HSE06.", "The remaining notes are on the crystal's structure and ground state.", "r²SCAN binds monovalent Cu in oxides too weakly against divalent Cu and the metal, by about 0.1 eV for each Cu atom in our test against measurement. So it makes Cu₂O unstable against CuO and Cu, though the real one is stable.", "In our tests on oxides, the gap in r²SCAN with a U missed measured ones by 0.5 eV on average, and was about as often too wide as too narrow.", "r²SCAN+U can choose the wrong magnetic order, or give one to a crystal that really has none."], "caution": "Some of these results are doubtful; see the notes after them.", "structure": {"cell": {"a": 5.059, "b": 5.923, "c": 9.924, "beta": 93.05}, "sites": [["Cu", "1a", 0, 0, 0], ["Cu", "1a", 0.2303, 0, 0.499], ["Cu", "1b", 0.502, 0.5, 0.8786], ["Fe", "1b", 0.835, 0.5, 0.3978], ["P", "1a", 0.4189, 0, 0.8037], ["P", "1a", 0.7984, 0, 0.2929], ["P", "1b", 0.3251, 0.5, 0.5805], ["P", "1b", 0.9519, 0.5, 0.0791], ["O", "1a", 0.1024, 0, 0.3265], ["O", "1a", 0.1231, 0, 0.8285], ["O", "1a", 0.447, 0, 0.6497], ["O", "1a", 0.7754, 0, 0.1376], ["O", "1b", 0.0097, 0.5, 0.2308], ["O", "1b", 0.2723, 0.5, 0.7308], ["O", "1b", 0.6152, 0.5, 0.5569], ["O", "1b", 0.6494, 0.5, 0.0512], ["O", "2c", 0.0876, 0.2997, 0.0112], ["O", "2c", 0.1582, 0.307, 0.5073], ["O", "2c", 0.5749, 0.1986, 0.8687], ["O", "2c", 0.6686, 0.209, 0.3517]], "relaxed_in": "r²SCAN+U (U = 2.5 eV on Fe)", "starting_structure": "a calculated one from the Materials Project"}, "values": {"electronic_permittivity": 4.56, "refractive_index": 2.14, "principal_refractive_indices": [1.708, 2.221, 2.417], "birefringence": 0.709, "reflectance_below_the_gap": 0.131, "electronic_polarisability_Å3_per_formula_unit": 38.5, "electronic_permittivity_tensor": [[2.97, 0, 0.33], [0, 5.84, 0], [0.33, 0, 4.88]], "born_charges_e": [{"site": "Cu1", "mean": 2.63, "tensor": [[1.55, 0, -0.25], [0, 3.69, 0], [-0.65, 0, 2.66]]}, {"site": "Cu2", "mean": 2.59, "tensor": [[1.4, 0, 0.08], [0, 3.68, 0], [0.42, 0, 2.7]]}, {"site": "Cu3", "mean": 2.49, "tensor": [[1.53, 0, 0.5], [0, 3.66, 0], [0.44, 0, 2.28]]}, {"site": "Fe", "mean": 3.85, "tensor": [[2.86, 0, -0.35], [0, 4.49, 0], [-0.72, 0, 4.21]]}, {"site": "P1", "mean": 5.23, "tensor": [[3.89, 0, 1.1], [0, 6.19, 0], [-2.65, 0, 5.61]]}, {"site": "P2", "mean": 4.24, "tensor": [[3.2, 0, -0.74], [0, 4.82, 0], [2.64, 0, 4.71]]}, {"site": "P3", "mean": 4.69, "tensor": [[3.71, 0, 1.0], [0, 4.84, 0], [-1.01, 0, 5.51]]}, {"site": "P4", "mean": 4.83, "tensor": [[3.95, 0, -0.29], [0, 6.54, 0], [2.2, 0, 4.0]]}, {"site": "O1", "mean": -1.26, "tensor": [[-1.59, 0, -0.26], [0, -0.73, 0], [-1.54, 0, -1.47]]}, {"site": "O2", "mean": -1.62, "tensor": [[-2.08, 0, 0.46], [0, -0.85, 0], [1.91, 0, -1.92]]}, {"site": "O3", "mean": -2.19, "tensor": [[-1.04, 0, -0.6], [0, -1.03, 0], [0.38, 0, -4.5]]}, {"site": "O4", "mean": -1.93, "tensor": [[-1.03, 0, 0.49], [0, -0.77, 0], [-0.27, 0, -3.99]]}, {"site": "O5", "mean": -2.08, "tensor": [[-1.11, 0, -0.05], [0, -1.36, 0], [-0.07, 0, -3.77]]}, {"site": "O6", "mean": -1.82, "tensor": [[-0.99, 0, -0.78], [0, -0.76, 0], [0.1, 0, -3.71]]}, {"site": "O7", "mean": -1.92, "tensor": [[-2.55, 0, 0.84], [0, -1.14, 0], [1.39, 0, -2.06]]}, {"site": "O8", "mean": -1.48, "tensor": [[-2.07, 0, -0.54], [0, -0.94, 0], [-1.49, 0, -1.42]]}, {"site": "O9", "mean": -2.03, "tensor": [[-1.11, 0.35, 0.17], [0.86, -4.25, -1.28], [-0.25, -0.06, -0.74]]}, {"site": "O10", "mean": -2.12, "tensor": [[-1.35, -0.25, -0.46], [-0.37, -3.75, -0.79], [-0.31, -0.33, -1.25]]}, {"site": "O11", "mean": -2.09, "tensor": [[-1.14, -0.45, -0.34], [-0.99, -4.04, -1.19], [0.13, -0.38, -1.1]]}, {"site": "O12", "mean": -1.89, "tensor": [[-1.21, 0.32, 0.34], [0.12, -3.12, -0.69], [-0.1, -0.16, -1.34]]}]}, "ground_state": {"method": "r²SCAN+U", "program": "dft", "energy_above_hull_meV_per_atom": 76, "magnetic_order": "antiferromagnetic"}, "notes_on_the_results": {"notes": ["Those differ slightly, which adds to the error of any difference between the runs, and can by itself fail a check.", "The field's first k-mesh was too coarse, so HSE06's response is from a finer one.", "Where the gap without exact exchange is narrow or closed, as it is here, HSE06's electronic permittivity can be far off."]}, "run_times": {"this_property": ["HSE06 single point (48 atoms, 16 k-points, spin-polarised): 32 min on 16 vCPUs (Intel Xeon).", "HSE06 DFPT permittivity and Born charges with their ground state (48 atoms, 16 k-points, spin-polarised): 5.4 h on 32 vCPUs (Intel Xeon).", "PBEsol+U single point, 3 runs (48 atoms, spin-polarised): from 25 s (18 k-points) to 90 s (180 k-points) on 16 vCPUs (Intel Xeon), summing to 2.5 min.", "PBEsol+U search for the lowest filling of the orbitals (48 atoms, 9 k-points, spin-polarised, light settings): 71 s on 4 vCPUs (Intel Xeon).", "PBEsol+U single point with band energies (48 atoms, 180 k-points, bands at 129 k-points, spin-polarised): 4.6 min on 16 vCPUs (Intel Xeon).", "HSE06 DFPT permittivity and Born charges with their ground state (48 atoms, 63 k-points, further k-points of its own for the field's response, spin-polarised): 2.7 h on 32 vCPUs (Intel Xeon).", "Together these used 271 vCPU-hours."]}}